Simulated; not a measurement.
{"material": "amorphous Zr₈₅Hf₁₅ oxide", "nominal_atomic_percent": {"Hf": 5.0, "O": 66.67, "Zr": 28.33}, "how_its_cells_were_made": "The learned potential PET-MAD-S 1.6 cooled 6 melts of about 99 atoms (starting temperature 3600 to 4000 K) at 78 to 240 K/ps, with its pressure corrected to DFT's, to 45% of their starting temperature, and then to 300 K in a few ps. VASP, in r²SCAN+rVV10 without spin, then relaxed each glass's atoms and volume at 0 K. Springs kept the hot anions from pairing. So fast a quench leaves more disorder than a real glass has, and the composition may really crystallise or unmix.", "cell": "Number 6 of 6. One cell's values scatter about the glass's.", "atoms_in_the_cell": {"Hf": 5, "O": 66, "Zr": 28}, "structure": {"method": "A learned potential's quench, last relaxed in r²SCAN+rVV10 by our DFT code.", "cubic_cell_side_angstrom": 10.766, "positions_angstrom": {"Hf": [[7.88, 5.56, 6.32], [5.67, 8.73, 1.21], [8.22, 10.48, 0.5], [9.45, 4.97, 3.06], [10.15, 10.17, 5.78]], "O": [[9.92, 4.95, 6.68], [8.51, 9.28, 7.23], [7.37, 1.53, 10.41], [7.57, 9.18, 1.88], [8.94, 6.79, 2.37], [2.25, 6.0, 7.15], [0.48, 2.52, 1.15], [3.22, 0.72, 4.01], [3.08, 4.62, 10.73], [3.09, 8.67, 6.9], [3.38, 5.25, 2.52], [6.52, 9.77, 10.32], [5.43, 2.62, 5.23], [1.98, 0.09, 1.33], [2.58, 3.81, 4.91], [0.63, 8.32, 1.97], [5.36, 10.61, 5.74], [8.26, 4.55, 4.66], [10.55, 3.37, 3.89], [1.54, 1.13, 9.15], [9.45, 0.11, 9.58], [7.53, 9.89, 4.61], [9.41, 5.37, 10.72], [1.54, 6.72, 0.3], [4.82, 8.16, 5.2], [0.04, 6.97, 9.01], [2.88, 8.19, 9.53], [0.38, 9.64, 7.48], [8.5, 3.47, 1.98], [2.78, 2.7, 2.62], [6.12, 4.43, 10.3], [0.37, 5.3, 2.01], [6.07, 7.05, 0.05], [1.26, 9.6, 5.09], [6.35, 1.38, 8.08], [5.29, 10.3, 2.78], [9.91, 0.21, 1.53], [4.14, 9.96, 0.51], [10.62, 0.96, 4.42], [3.88, 3.13, 7.91], [4.68, 5.53, 4.9], [6.01, 7.46, 2.9], [7.86, 3.31, 7.09], [7.46, 7.29, 5.42], [0.88, 9.51, 10.12], [4.25, 6.06, 8.79], [2.34, 6.72, 4.76], [7.57, 1.05, 2.09], [10.65, 6.16, 4.45], [5.83, 7.75, 7.66], [9.76, 8.69, 4.46], [6.01, 5.13, 7.11], [9.61, 2.97, 9.2], [8.21, 6.15, 8.28], [9.12, 8.53, 10.66], [9.4, 1.1, 6.8], [5.75, 4.47, 2.17], [5.39, 2.14, 2.81], [8.16, 1.85, 4.41], [2.94, 8.76, 3.34], [2.29, 1.01, 6.38], [0.7, 3.03, 6.31], [3.96, 7.44, 1.36], [4.79, 1.83, 0.41], [3.92, 0.09, 8.53], [1.16, 4.31, 8.85]], "Zr": [[4.76, 5.5, 0.77], [6.64, 2.81, 1.2], [9.93, 4.93, 8.88], [9.84, 8.81, 8.79], [10.29, 6.98, 0.65], [2.02, 2.52, 7.85], [6.35, 0.81, 4.13], [4.08, 7.03, 3.51], [0.54, 0.76, 0.11], [9.41, 2.88, 5.71], [1.71, 1.94, 4.64], [6.32, 6.16, 9.06], [1.8, 4.09, 1.46], [5.67, 3.05, 7.1], [2.28, 6.08, 9.28], [1.15, 5.17, 5.66], [9.45, 1.77, 2.75], [4.16, 6.75, 6.67], [3.83, 0.77, 1.99], [8.42, 1.64, 8.53], [6.62, 9.04, 6.32], [7.92, 8.12, 3.53], [0.88, 7.99, 3.91], [3.41, 9.79, 5.17], [5.33, 0.54, 9.74], [2.28, 9.76, 8.42], [4.39, 3.8, 3.75], [2.32, 8.7, 0.75]]}}, "density": {"method": "The volume that VASP's r²SCAN+rVV10 gave after the learned potential's quench.", "known_error": "It was 4% from the measured density (root mean square) in 45 oxide glasses and dense films.", "g_per_cm3": 5.99}, "thermal_conductivity": {"method": "Calculated by the harmonic theory of Allen and Feldman, in r²SCAN+rVV10 without spin, by our plane-wave PAW DFT code. That relaxed the cell's atoms again at its volume, to 0.003 eV/Å, and found its force constants by perturbation theory, at 500 eV and Γ. They were interpolated to 4×4×4 wavevectors, with the long-ranged forces of the Born charges. A mode's diffusivity sums its couplings to the others by the heat flux, and we gave that sum's delta function a Gaussian's standard deviation of 1.1 meV, which is four spacings of the lower half of the modes. The modes have Bose–Einstein statistics, and the structure is frozen at every temperature. Anharmonicity, the long free paths of sound waves, any electrons' heat and a film's interfaces are left out.", "known_error": "It usually reads low, and it failed its check on films. For about 55 bulk oxide glasses at room temperature, it gave a median 0.8 of the measured value, and 0.65 to 1.1 for eight in ten. About a quarter of those were measured as diffusivities, which we multiplied by our own heat capacities. For 19 oxide and nitride films the median was 0.8 too, but that range was 0.5 to 1.6, and it predicted the changes between one laboratory's films no better than assuming none. In–Zn and In–Ga–Zn oxides read 0.45 to 0.75, and no oxide of Hf or Zr could be checked. Other temperatures are nearly unchecked, and the cold values can be much lower still, as Si₃N₄'s was at 100 K.", "at_300_k_w_per_m_k": 0.954, "along_x_y_and_z_at_300_k_w_per_m_k": [0.952, 0.89, 1.02], "by_temperature_w_per_m_k": {"100 K": 0.448, "150 K": 0.642, "200 K": 0.784, "250 K": 0.884, "300 K": 0.954, "400 K": 1.04, "500 K": 1.09, "600 K": 1.12}}, "dielectric_response": {"method": "Perturbation theory in r²SCAN+rVV10 by our DFT code, on a shifted 2×2×2 mesh, with the ions' part from the harmonic modes at Γ. One soft mode can dominate that part in a cell.", "known_error": "These weren't themselves checked against measurements. In 356 oxide cells both constants were a median 2% above those of a method in VASP, whose static constant erred by about 25% against measured oxides. That one was 1.6 to 1.8 times too high for five of nine films with much La or Zr, and only 0.4 to 0.6 of the four highest measured constants, those of Nb₂O₅, SrTa₂O₆, LaLuO₃ and a bismuth borate.", "electronic_dielectric_constant": 4.59, "static_dielectric_constant": 21.8, "mean_born_charges_e": {"Hf": 5.13, "O": -2.55, "Zr": 5.11}}, "notes_on_the_results": {"remarks": ["1 of the 6 melts showed Bragg peaks at first, and ended amorphous only when cooled again, faster."]}, "run_times": ["r²SCAN+rVV10 relaxation, perturbation theory with a field and Allen–Feldman sums in our DFT code (99 atoms): 523 s on 16 vCPUs (AMD EPYC)."]}